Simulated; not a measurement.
{"formula": "Rb3Ba2NpO6", "space_group": "C2/m", "property": "magnetic ground state among collinear orders", "method": {"name": "r²SCAN+U (U = 1 eV on Np)", "program": "dft", "known_error": "Our tests don't give its error for the magnetic order of a compound of Np or Pu, and it can choose the wrong order, or give one to a crystal that really has none."}, "notes": ["The moments are spins alone, and a site's is that within a sphere whose radius is about 0.4 of its atom's shortest bond.", "A label such as O1 counts that element's sites, in the structure's order.", "The values with spin–orbit coupling rest on a further run, with no atom moved and the spins started along c. All the others leave it out. A small change in an actinide's spin doesn't show that the coupling matters little.", "The moments on neptunium are the spins alone, without the orbital moment, which opposes the spin and is usually as large or larger. The real moments on neptunium, and their order, may be quite different, or they may vanish.", "With spin–orbit coupling a gap in r²SCAN+U is usually too narrow, so it needn't be nearer the real one than the gap without."], "caution": "Some of these results are doubtful; see the notes after them.", "structure": {"cell": {"a": 6.624, "b": 11.422, "c": 6.821, "beta": 108.7}, "sites": [["Rb", "2a", 0, 0, 0], ["Rb", "4g", 0, 0.3368, 0], ["Ba", "4h", 0, 0.1662, 0.5], ["Np", "2d", 0, 0.5, 0.5], ["O", "4i", 0.2836, 0, 0.6869], ["O", "8j", 0.2006, 0.3635, 0.6859]], "relaxed_in": "r²SCAN+U (U = 1 eV on Np)", "starting_structure": "a calculated one from the Alexandria database"}, "values": {"magnetic_order": "ferromagnetic", "kind_of_order_is_decided_in_this_method": false, "net_moment_μB_per_formula_unit": 2.0, "magnetisation_T": 0.095, "site_moments_μB": {"Np": 1.88, "O1": -0.03, "O2": -0.04}, "with_spin_orbit": {"sizes_of_spin_moments_μB": {"Np": 1.73}, "net_spin_moment_μB_per_formula_unit": 1.87}, "without_it_on_the_same_k_points": {"sizes_of_spin_moments_μB": {"Np": 1.88}, "net_spin_moment_μB_per_formula_unit": 2.0}, "list_of_orders": [{"order": "parallel spins", "energy_meV_per_magnetic_atom": 0}, {"order": "spins opposed in none of the Np–Np pairs at 6.60 Å and all at 6.82 Å", "energy_meV_per_magnetic_atom": 0.0}, {"order": "spins opposed in half of the Np–Np pairs at 6.60 Å and all at 6.82 Å", "energy_meV_per_magnetic_atom": 0.2}, {"order": "spins opposed in half of the Np–Np pairs at 6.60 Å and none at 6.82 Å", "energy_meV_per_magnetic_atom": 0.2}, {"order": "spins opposed in all of the Np–Np pairs at 6.60 Å and all at 6.82 Å", "energy_meV_per_magnetic_atom": 0.4}]}, "ground_state": {"method": "r²SCAN+U", "program": "dft", "energy_above_hull_meV_per_atom": 0}, "notes_on_the_results": {"notes": ["By their coarse meshes of k-points, the list's energies can be several meV off.", "The lowest orders that were compared lie within 1 meV per magnetic atom of each other, so in this method the crystal would order only below about 10 K, if at all, unless other pairs of spins couple more strongly.", "The magnetic order is undecided, since the lowest states are too close to rank with confidence. One of them has opposed spins and no net moment, and the values are for another.", "This is the lowest state found from seven collinear starts. The list's distances and energies, per Np, are from rougher runs with fewer k-points, on the structure relaxed from parallel spins. With the full k-points, and relaxed only where that promised a gain, the best other state lies 0.1 meV per Np higher. The gap depends on the order: in r²SCAN+U and on the same k-points, another state, with opposed spins and no net moment, has a gap that is 0.12 eV wider. The list leaves out further states, from +0.5 up.", "The electrons with a U may settle in several states, and this is the lowest that a search found in this cell."]}}